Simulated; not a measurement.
{"formula": "NiN2Se2", "space_group": "C2/m", "property": "Seebeck coefficient against doping and temperature", "of": {"carriers": "holes"}, "method": {"name": "Boltzmann equation at a constant relaxation time, on HSE06's bands with spin–orbit coupling, as our own script fitted them to its levels and r²SCAN's", "program": "The DFT code and BoltzTraP2 26.3.1", "known_error": "In our tests on five undoped semimetals at 300 K, it had the wrong sign in two, and missed the measured coefficients by 8 to 79 μV/K, while it gave another, Fe₂VAl, a false gap of about 1 eV. In later tests with the DFT code on ScAs and WSi₂, whose bands overlap by over 1 eV, it had the right signs, and missed their small coefficients by up to 7 μV/K. In our tests on 16 doped crystals with gaps under 1 eV in r²SCAN, it missed 66 measured coefficients by 20 μV/K in the median, and nine in ten by under 70. Our checks add no k-points between the lines that a note describes, so a value can occasionally be off by several times what they show, above all where many bands cross near an edge, as in a supercell."}, "notes": ["Each mass is that of one parabolic band with as many holes and the same conductivity or Seebeck coefficient. Those are of the holes alone, and count the undoped crystal's own among them.", "While one sign of carrier conducts, the coefficient depends on how the relaxation time changes with energy, and not on its length. The second set of values has scattering in proportion to the density of states, which in doped crystals missed measurements by more, nearly always falling short, and sometimes had the wrong sign.", "The highest power factor is sought among the dopings of 10¹⁷ to 10²¹ per cm³ that give the coefficient the carriers' own sign, and leave the Fermi level within 0.5 eV of the gap.", "Doping only moves the Fermi level in the static crystal's bands, which is crude at 10²¹ per cm³. Phonon drag and polarons are left out, and whether the crystal can be so doped or so heated isn't calculated."], "caution": "Some of these results are doubtful; see the notes after them.", "values": {"net_doping_per_cm3": [1e+18, 1e+19, 1e+20, 1e+21], "seebeck_coefficient_microvolt_per_K": {"300 K": [422, 264, 80, 17], "600 K": [-9, 110, 131, 32], "900 K": [-45, -19, 112, 52]}, "seebeck_coefficient_with_scattering_by_density_of_states_microvolt_per_K": {"300 K": [447, 256, 71, 1], "600 K": [273, 256, 115, -11], "900 K": [185, 182, 129, -14]}, "seebeck_coefficient_by_axis_microvolt_per_K": {"best conducting": {"300 K": [425, 264, 79, 18], "600 K": [1, 116, 130, 33], "900 K": [-39, -13, 113, 53]}, "second": {"300 K": [421, 264, 81, 17], "600 K": [-14, 106, 132, 32], "900 K": [-48, -22, 112, 51]}, "third": {"300 K": [null, null, null, null], "600 K": [null, null, null, null], "900 K": [null, null, null, null]}}, "conductivity_over_relaxation_time_1e18_per_ohm_m_s": {"300 K": [0.073, 0.67, 6.1, 36], "600 K": [1.0, 1.2, 5.8, 34], "900 K": [4.0, 4.0, 6.3, 31]}, "conductivity_over_relaxation_time_by_axis_1e18_per_ohm_m_s": {"best conducting": {"300 K": [0.11, 1.0, 9.5, 54], "600 K": [1.6, 1.9, 8.9, 51], "900 K": [6.0, 6.1, 9.7, 48]}, "second": {"300 K": [0.1, 0.97, 8.9, 53], "600 K": [1.5, 1.8, 8.4, 50], "900 K": [5.9, 6.0, 9.3, 46]}, "third": {"300 K": [null, null, null, null], "600 K": [null, null, null, null], "900 K": [null, null, null, null]}}, "undoped_seebeck_coefficient_microvolt_per_K": {"300 K": 64, "600 K": -26, "900 K": -48}, "undoped_seebeck_coefficient_with_scattering_by_density_of_states_microvolt_per_K": {"300 K": 509, "600 K": 273, "900 K": 185}, "undoped_seebeck_coefficient_by_axis_microvolt_per_K": {"best conducting": {"300 K": 90, "600 K": -16, "900 K": -42}, "second": {"300 K": 51, "600 K": -31, "900 K": -51}, "third": {"300 K": null, "600 K": null, "900 K": null}}, "undoped_conductivity_over_relaxation_time_1e18_per_ohm_m_s": {"300 K": 0.024, "600 K": 1.0, "900 K": 4.0}, "undoped_conductivity_over_relaxation_time_by_axis_1e18_per_ohm_m_s": {"best conducting": {"300 K": 0.036, "600 K": 1.5, "900 K": 6.0}, "second": {"300 K": 0.035, "600 K": 1.5, "900 K": 5.9}, "third": {"300 K": null, "600 K": null, "900 K": null}}, "undoped_carriers_of_each_sign_per_cm3": {"300 K": 2.2e+17, "600 K": 1e+19, "900 K": 4.3e+19}, "fermi_level_below_the_valence_band_top_eV": {"300 K": [-0.09, -0.02, 0.08, 0.46], "600 K": [-0.09, -0.06, 0.07, 0.45], "900 K": [-0.05, -0.04, 0.05, 0.43]}, "conductivity_mass_in_electron_masses": {"300 K": [0.42, 0.42, 0.46, 0.79], "600 K": [0.46, 0.46, 0.49, 0.84], "900 K": [0.51, 0.52, 0.54, 0.9]}, "seebeck_mass_in_electron_masses": {"300 K": [0.79, 0.76, 0.6, 0.58], "600 K": [null, 0.63, 0.56, 0.54], "900 K": [0.57, 0.57, 0.55, 0.59]}, "highest_power_factor_over_relaxation_time_1e10_W_per_m_K2_s": {"300 K": 5.8, "600 K": 10, "900 K": 13}, "doping_at_that_power_factor_per_cm3": {"300 K": 3e+19, "600 K": 8e+19, "900 K": 3e+20}, "seebeck_coefficient_at_that_power_factor_microvolt_per_K": {"300 K": 170, "600 K": 144, "900 K": 100}, "gap_of_these_bands_eV": 0.3}, "structure": {"cell": {"a": 6.052, "b": 3.483, "c": 9.513, "beta": 96.34}, "sites": [["Ni", "2a", 0, 0, 0], ["N", "4i", 0.0442, 0, 0.4528], ["Se", "4i", 0.3559, 0, 0.1322]], "relaxed_in": "r²SCAN+rVV10", "starting_structure": "a calculated one from the Alexandria database"}, "ground_state": {"method": "r²SCAN+rVV10", "program": "dft", "energy_above_hull_meV_per_atom": 43, "magnetic_order": "none"}, "notes_on_the_results": {"notes": ["The bands are r²SCAN's, corrected by a fit to HSE06's own levels at 68 k-points. Near the edges the fit misses a point that is left out of it by about 3 meV, on average.", "The bands have a gap of 0.30 eV, against a gap of 0.03 eV in r²SCAN with spin–orbit coupling.", "Within 0.3 eV of their top, the valence bands have maxima at Γ (one valley).", "The sums count the calculated bands' states within 1.2 eV of the band edges, with BoltzTraP2's limit on the Fermi function's argument (fd._FD_XMAX) set to 60. For the second set, our script finds the mean squared velocity at each energy in bins of 0.005 meV, on up to eight randomly shifted k-meshes.", "BoltzTraP2 interpolated the bands from 1,624 k-points that symmetry leaves distinct, and misses further points near the edges by about 2 meV. The crystal's lattice planes lie up to 9.5 Å apart, so each k-point near a band edge was put on a line of 16 across the zone, at right angles to those planes. As a check, the sums were repeated with lines of half as many, and with a Fourier series that is smoother from one line to the next, each time with other random shifts. That changes the given tables of Seebeck coefficients and conductivities by 5% or less, with a coefficient's size taken as at least 86 μV/K and at most 500. Any that it changes by over 5%, or doesn't give, is null, as is an axis's coefficient wherever its conductivity is. So is any mass or power factor that rests on one, or itself changes by over 10%, or whose best doping isn't settled. The values along an axis are null wherever it conducts under 2% as well as the best, since the fit's errors of a few meV can exceed the bands' own dispersion along it. A Seebeck mass is also null where the coefficient is under 10 μV/K in size.", "The undoped crystal's own electrons and holes change the coefficient by 10 μV/K or more up to 10¹⁸ per cm³ at 300 K, up to 10¹⁹ at 600 K and up to 10²⁰ at 900 K, and the second set's often at heavier doping and lower temperature too. Those values, of which some even have their sign reversed, hang on the gap, and on giving electrons and holes the same relaxation time.", "The undoped values hang on the gap, and the coefficient above all on the assumption that electrons and holes have the same relaxation time. At 600 and 900 K the two sets disagree even in its sign, so the bands alone don't settle it.", "The values without an axis are for grains of all orientations side by side. In so low a symmetry the axes are the conductivity's principal ones, which are found anew at each doping and temperature. It can conduct under 5% as well along the third as it does at best, so the coefficient there is of little use, and a few carriers of the other sign can set it.", "The remaining notes are on the crystal's structure and ground state.", "In r²SCAN+rVV10, a gap as narrow as this crystal's is often half the real one, or less."]}, "run_times": {"this_property": ["r²SCAN single point, 2 runs (5 atoms): 7 s (98 k-points) and 13 s (432 k-points) on 4 vCPUs (AMD EPYC).", "r²SCAN single point with band energies, 3 runs (5 atoms, 225 k-points): from 8 s (bands at 45 k-points) to 17 s (bands at 339 k-points) on 4 vCPUs (AMD EPYC), summing to 34 s.", "r²SCAN+SOC single point with band energies, 8 runs (5 atoms, 192 k-points): from 11 s (bands at 49 k-points) to 41 s (bands at 151 k-points) on 16 vCPUs (Intel Xeon), summing to 2.6 min.", "Gaussian-process model of a hybrid's correction to the bands, 3 runs: 1 to 2 s each on 4 vCPUs (AMD EPYC), summing to 4 s.", "HSE06+SOC single point with band energies, 2 runs (5 atoms, 60 k-points, light settings): 44 s (bands at 20 k-points) and 85 s (bands at 28 k-points) on 16 vCPUs (Intel Xeon).", "r²SCAN+SOC single point with band energies, 5 runs (5 atoms, 192 k-points): from 34 s (bands at 193 k-points) to 36 s (bands at 192 k-points) on 16 vCPUs (Intel Xeon), summing to 2.9 min.", "BoltzTraP2, band interpolation and Boltzmann transport, 3 runs (5 atoms, 5 bands): from 32 s to 42 s (both of those: 1,624 irreducible k-points) on 4 vCPUs (AMD EPYC), summing to 1.8 min.", "BoltzTraP2, band interpolation and search for valleys (5 atoms, 5 bands, 669 irreducible k-points): 12 s on 4 vCPUs (AMD EPYC).", "Together these used 2.2 vCPU-hours."]}}